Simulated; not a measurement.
{"formula": "SrSb2", "space_group": "Pnma", "property": "optical response and colour of a metal", "method": {"name": "r²SCAN+rVV10", "program": "dft", "known_error": "In our tests on 21 metals, its reflectance near 633 nm missed the measured one by 4 percentage points in the median, but by 19 to 28 in copper, TiN and AuAl₂, and in an earlier test by 38 in VN."}, "notes": ["The spectrum is that of independent particles, without local fields or spin–orbit coupling. The free electrons' damping isn't calculated, but taken as 0.1 eV. The transitions between bands are smeared by 0.1 eV, and their lifetimes, which would smooth peaks and dips, are left out.", "A reflectance is a flat surface's at normal incidence, and the colour is that of its mirror reflection in daylight. They and ε are means over polarisations. The film is free-standing and has that mean ε, and the sunlight is AM1.5G. The sphere is far smaller than the wavelength, and a value for a range is a mean over photon energy."], "caution": "Some of these results are doubtful; see the notes after them.", "structure": {"cell": {"a": 7.688, "b": 4.262, "c": 11.706}, "sites": [["Sr", "4c", 0.1815, 0.25, 0.1196], ["Sb", "4c", 0.1291, 0.25, 0.4167], ["Sb", "4c", 0.1584, 0.25, 0.8224]], "relaxed_in": "r²SCAN+rVV10", "starting_structure": "a calculated one from the Alexandria database"}, "values": {"unscreened_plasma_energy_of_free_electrons_eV": null, "polarisation_of_plasmon_and_onset": "none, as they are those of the mean ε", "lowest_plasmon_eV": null, "interband_onset_eV": null, "reflectance_percent": {"450 nm": 53, "550 nm": 45, "633 nm": 45, "650 nm": 45}, "permittivity_at_633_nm": {"ε1": 13, "ε2": 18}, "interband_ε2": {"0.5 eV": 7.5, "0.75 eV": 8.4, "1 eV": 10, "1.25 eV": 11, "1.5 eV": 16, "2 eV": 18, "3 eV": 19, "5 eV": 6.6}, "colour_CIELAB": {"L*": 74, "a*": 2, "b*": -7, "C*": 7}, "sunlight_absorbed_by_an_opaque_piece_percent": 54, "daylight_through_a_10_nm_film_percent": 24, "width_of_hyperbolic_range_eV": 0.0, "absorption_of_a_small_sphere_in_water_um2_per_um3": {"400 to 700 nm": 9.2, "700 to 1350 nm": 2.9}, "mean_interband_ε2_from_800_to_2500_nm": 11}, "ground_state": {"method": "r²SCAN+rVV10", "program": "dft", "energy_above_hull_meV_per_atom": 0, "magnetic_order": "none"}, "notes_on_the_results": {"notes": ["In this method it is a semimetal, whose few free carriers depend on how the Fermi level is smeared. Their plasma energy comes out about 1.1 eV (0.9 along a, 1.5 along b and 0.7 along c), which is too rough to count as a value, and the plasmon gets none either.", "Up to 8 eV, the mean ε₂ of the transitions between bands has a local peak of 23 at 2.7 eV. It is already over 1 at 0.3 eV, the lowest energy that is looked at, so no onset is given.", "At 633 nm, by axis, ε is 13 + 13i along a, 14 + 29i along b and 12 + 11i along c. Depending on the polarisation, it reflects 42% along a, 55% along b and 39% along c, a contrast of 16 points.", "The absorption of a small sphere of it in water has no strong, clear peak between 0.5 and 5 eV, but rises to 79 μm² per μm³ by 5 eV. The sphere's plasmon needs ε₁ near −3.5 and a small ε₂.", "From 2.65 eV to 4.26 eV, ε₁ is negative for one polarisation and positive for another. But to count as hyperbolic it has to be larger in size than ε₂ in both, and no such range is 0.05 eV wide. Within that stretch it comes nearest at 2.97 eV, where ε is −0.30 + 21i along a, −7.9 + 22i along b and 5.1 + 15i along c."]}, "run_times": {"this_property": ["r²SCAN+rVV10 single point with independent-particle optics (12 atoms, 162 k-points, 204 bands, k·p interpolation between the k-points): 82 s on 16 vCPUs (Intel Xeon)."]}}